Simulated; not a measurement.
{"material": "amorphous Ti₀.₆Si₀.₄O₁.₄₅N₀.₃₆ on InP", "family": "amorphous insulators on silicon, germanium and other cubic channels", "design": {"channel": "InP", "host": "Ti", "guest": "Si", "share": 0.4, "nitrogen": 0.2}, "what": "one periodic stack of amorphous Ti₀.₆Si₀.₄O₁.₄₅N₀.₃₆ and InP(001), with two interfaces", "formula": "In48Ti33N22O89P40Si22", "method": "A stack is periodic, with two abrupt interfaces on InP(001), and has no native oxide, interlayer, hydrogen or fixed charge. Both of the channel's faces end in In. The insulator has just enough extra anions to take the electrons of the faces' cut bonds. The insulator was melted and quenched between the faces by the learned potential PET-MAD, with every mass set to 25 u, under restraints that keep the channel whole, its back bonds free of anions, the anions apart and the film unpolarised. Then r²SCAN relaxed it for up to about eight steps at one k-point, with the channel's inner planes held, and lined up the two sides by the potentials at their atoms. The insulator's edges are medians over 6 cells of the glass alone, which PET-MAD quenched and r²SCAN relaxed. They are from PBE0 with 1/ε∞ of exact exchange, in one snapshot of PET-MAD's zero-point and 300 K vibrations. The channel's edges are HSE06's at r²SCAN's lattice, with the valence edge raised as spin–orbit coupling raises r²SCAN's. The code is our DFT code, but for the channel's lattice and spin–orbit shift and the glass's ε∞, which are VASP's.", "check_against_measurements": {"summary": "This method failed its check, against internal photoemission from one group on 12 channels and photoemission from seven groups on silicon. Between channels, a change in the insulator's conduction edge over the channel's valence edge was 0.68 eV off (root mean square), where 0.5 was allowed and predicting no change gives 0.70. A change of insulator was 0.69 eV off for electrons, against 0.64, and 0.87 for holes, against 0.92. Without silica, both were about twice as far off as predicting no change. Against internal photoemission, the conduction edges of insulators other than silica lay 0.5 eV too low on silicon, on average, and 0.5 eV too high on germanium. Barriers for holes were 0.7 eV too high on average, and Al₂O₃'s and HfO₂'s on silicon 0.9 to 2.3 eV too high. Nine of the alloy channels weren't compared, SiGe among them. The channel's gap, which the barrier for electrons subtracts, is unchecked, as are the density, the permittivity and the bonds.", "properties": {}}, "caveats": ["The potential feels no long-range field, and it sets where the ions near the interface end up, and so the interface's dipole. Melting eight pairs again in r²SCAN moved their mean barriers by up to 0.7 eV, and the standard errors leave that out.", "A stack has a gap if r²SCAN gives it over 0.3 eV at its one k-point. The others are averaged in, and the mean is unsound if they are the majority.", "By our own rule, a cell is partly crystallised if its cations' strongest Bragg peak is over half a perfect crystal's. Glassy ones have 0.15 to 0.4 of it, and some lie between.", "The hybrid's gaps of these glasses can miss those of real films by about 2 eV either way. Silica's is 9.9 eV against a measured 8.9 (Afanas'ev and Stesmans, 2000)."], "this_stack": {"electron_barrier_ev": 1.601, "hole_barrier_ev": 1.79, "r2scan_gap_at_one_k_point_ev": 1.257}, "mean_of_all_stacks": {"electron_barrier_ev": 1.77, "hole_barrier_ev": 1.621, "percent_with_a_gap": 100.0}, "partly_crystallised": false, "strongest_bragg_peak_of_the_cations": 0.15, "mean_atom_of_the_channel_faces": {"bonds_to_insulator_anions": 2.188, "bonds_to_insulator_cations": 0.375, "bonds_along_the_face": 0.0, "share_with_under_four_bonds": 0.0}, "largest_force_left_ev_angstrom": 0.194, "quench_ps": 13.8, "structure_from_learned_potential": {"lattice_angstrom": [[11.81, 0.0, 0.0], [0.0, 11.81, 0.0], [0.0, 0.0, 34.257]], "sites_fractional": [["In", 0.9828, 0.9675, 0.4324], ["In", 0.2388, 0.2345, 0.421], ["In", 0.01, 0.5045, 0.4223], ["In", 0.2405, 0.7341, 0.4301], ["In", 0.5207, 0.0353, 0.4319], ["In", 0.7594, 0.2553, 0.426], ["In", 0.5367, 0.5362, 0.4411], ["In", 0.764, 0.7679, 0.4366], ["P", 0.1286, 0.3742, 0.3822], ["P", 0.3822, 0.1258, 0.3831], ["P", 0.1218, 0.8657, 0.3863], ["P", 0.3882, 0.6235, 0.3927], ["P", 0.6251, 0.3894, 0.3913], ["P", 0.883, 0.1193, 0.3881], ["P", 0.6247, 0.8794, 0.3918], ["P", 0.8714, 0.6342, 0.3884], ["In", 0.9968, 0.2451, 0.3432], ["In", 0.2469, 0.9957, 0.3449], ["In", 0.998, 0.749, 0.3433], ["In", 0.261, 0.5068, 0.3447], ["In", 0.5064, 0.2599, 0.3447], ["In", 0.749, 0.9998, 0.346], ["In", 0.5037, 0.7547, 0.3466], ["In", 0.7514, 0.504, 0.3454], ["P", 0.125, 0.125, 0.3016], ["P", 0.375, 0.375, 0.3016], ["P", 0.125, 0.625, 0.3016], ["P", 0.375, 0.875, 0.3016], ["P", 0.625, 0.125, 0.3016], ["P", 0.875, 0.375, 0.3016], ["P", 0.625, 0.625, 0.3016], ["P", 0.875, 0.875, 0.3016], ["In", 0.0, 0.0, 0.2586], ["In", 0.25, 0.25, 0.2586], ["In", 0.0, 0.5, 0.2586], ["In", 0.25, 0.75, 0.2586], ["In", 0.5, 0.0, 0.2586], ["In", 0.75, 0.25, 0.2586], ["In", 0.5, 0.5, 0.2586], ["In", 0.75, 0.75, 0.2586], ["P", 0.125, 0.375, 0.2155], ["P", 0.375, 0.125, 0.2155], ["P", 0.125, 0.875, 0.2155], ["P", 0.375, 0.625, 0.2155], ["P", 0.625, 0.375, 0.2155], ["P", 0.875, 0.125, 0.2155], ["P", 0.625, 0.875, 0.2155], ["P", 0.875, 0.625, 0.2155], ["In", 0.0, 0.25, 0.1724], ["In", 0.25, 0.0, 0.1724], ["In", 0.0, 0.75, 0.1724], ["In", 0.25, 0.5, 0.1724], ["In", 0.5, 0.25, 0.1724], ["In", 0.75, 0.0, 0.1724], ["In", 0.5, 0.75, 0.1724], ["In", 0.75, 0.5, 0.1724], ["P", 0.125, 0.125, 0.1293], ["P", 0.375, 0.375, 0.1293], ["P", 0.125, 0.625, 0.1293], ["P", 0.375, 0.875, 0.1293], ["P", 0.625, 0.125, 0.1293], ["P", 0.875, 0.375, 0.1293], ["P", 0.625, 0.625, 0.1293], ["P", 0.875, 0.875, 0.1293], ["In", 0.9994, 0.0014, 0.086], ["In", 0.2518, 0.2436, 0.0867], ["In", 0.994, 0.5071, 0.0869], ["In", 0.2437, 0.7572, 0.0856], ["In", 0.5005, 0.9921, 0.0832], ["In", 0.7542, 0.2496, 0.0888], ["In", 0.5039, 0.4959, 0.0866], ["In", 0.749, 0.7513, 0.0869], ["P", 0.1183, 0.3738, 0.0478], ["P", 0.3618, 0.1126, 0.0402], ["P", 0.1175, 0.88, 0.0403], ["P", 0.368, 0.6204, 0.0471], ["P", 0.6318, 0.3654, 0.0455], ["P", 0.8799, 0.1369, 0.0443], ["P", 0.6344, 0.868, 0.0397], ["P", 0.8687, 0.6277, 0.0418], ["In", 0.9932, 0.2704, 0.9991], ["In", 0.2111, 0.0303, 0.9922], ["In", 0.9923, 0.7526, 0.9977], ["In", 0.2729, 0.4587, 0.0088], ["In", 0.5075, 0.2318, 0.0036], ["In", 0.7477, 0.0267, 0.0004], ["In", 0.5089, 0.7179, 0.0047], ["In", 0.738, 0.5011, 0.0011], ["O", 0.2481, 0.038, 0.6476], ["O", 0.182, 0.4206, 0.9506], ["O", 0.0382, 0.1884, 0.7443], ["Ti", 0.3355, 0.985, 0.6911], ["O", 0.675, 0.4802, 0.5296], ["Ti", 0.9183, 0.1929, 0.5366], ["O", 0.9359, 0.0505, 0.8862], ["O", 0.491, 0.4459, 0.4923], ["O", 0.5334, 0.98, 0.9091], ["Si", 0.2182, 0.4831, 0.8328], ["Ti", 0.8227, 0.7472, 0.586], ["O", 0.3544, 0.5711, 0.5865], ["O", 0.1512, 0.207, 0.9703], ["Si", 0.3109, 0.6505, 0.621], ["N", 0.0591, 0.4342, 0.4988], ["Si", 0.0028, 0.4379, 0.7973], ["O", 0.8032, 0.5763, 0.9452], ["N", 0.8187, 0.0794, 0.5211], ["O", 0.9415, 0.2162, 0.5875], ["O", 0.3518, 0.1472, 0.7021], ["O", 0.8563, 0.5495, 0.4983], ["O", 0.0584, 0.8759, 0.8756], ["O", 0.5727, 0.7549, 0.6694], ["O", 0.4905, 0.213, 0.7744], ["O", 0.9797, 0.7471, 0.5885], ["O", 0.2438, 0.2216, 0.7688], ["N", 0.4057, 0.2044, 0.6243], ["O", 0.2756, 0.4976, 0.8749], ["O", 0.2494, 0.9959, 0.5272], ["Si", 0.4404, 0.3003, 0.8988], ["Ti", 0.0047, 0.9843, 0.8412], ["O", 0.3887, 0.7634, 0.6241], ["O", 0.9998, 0.9847, 0.7827], ["O", 0.7201, 0.0897, 0.908], ["O", 0.6027, 0.8087, 0.7559], ["Ti", 0.5641, 0.258, 0.8178], ["Si", 0.4551, 0.8182, 0.6614], ["N", 0.872, 0.878, 0.4694], ["O", 0.9804, 0.7358, 0.8037], ["O", 0.1941, 0.8604, 0.8094], ["Ti", 0.0386, 0.2983, 0.6911], ["O", 0.8609, 0.3278, 0.5213], ["N", 0.8976, 0.5189, 0.8146], ["Ti", 0.129, 0.7303, 0.7913], ["O", 0.1881, 0.8473, 0.5816], ["O", 0.885, 0.3833, 0.9652], ["Ti", 0.2302, 0.9898, 0.586], ["O", 0.4547, 0.7196, 0.8825], ["O", 0.3115, 0.2706, 0.9132], ["Ti", 0.2572, 0.2025, 0.659], ["N", 0.2105, 0.6991, 0.9108], ["N", 0.204, 0.3118, 0.7007], ["O", 0.1242, 0.0785, 0.4454], ["O", 0.1625, 0.7065, 0.7408], ["O", 0.2561, 0.4524, 0.5318], ["Ti", 0.5804, 0.7732, 0.5137], ["O", 0.3906, 0.0021, 0.5844], ["O", 0.883, 0.0551, 0.632], ["Ti", 0.4542, 0.8285, 0.7566], ["Si", 0.7366, 0.7825, 0.7511], ["O", 0.9314, 0.3163, 0.7957], ["Ti", 0.0298, 0.2422, 0.854], ["Si", 0.5722, 0.386, 0.5266], ["O", 0.3012, 0.9269, 0.8714], ["O", 0.2438, 0.8476, 0.4736], ["O", 0.5157, 0.6522, 0.5393], ["Si", 0.9059, 0.2296, 0.754], ["O", 0.3724, 0.5721, 0.9491], ["N", 0.6083, 0.1065, 0.9765], ["O", 0.264, 0.3662, 0.6315], ["O", 0.7996, 0.9083, 0.5816], ["Si", 0.8694, 0.6629, 0.8173], ["N", 0.3643, 0.8112, 0.7015], ["Ti", 0.9776, 0.9517, 0.9304], ["Si", 0.8791, 0.4699, 0.9279], ["O", 0.9975, 0.5255, 0.9133], ["Ti", 0.664, 0.1094, 0.5066], ["Ti", 0.4901, 0.0651, 0.6174], ["O", 0.4382, 0.8425, 0.5126], ["O", 0.0674, 0.1815, 0.5172], ["O", 0.4769, 0.3983, 0.5617], ["Ti", 0.4027, 0.5498, 0.5349], ["O", 0.3207, 0.6166, 0.4955], ["O", 0.0871, 0.0498, 0.5925], ["Ti", 0.5289, 0.8266, 0.914], ["N", 0.7584, 0.6947, 0.6276], ["O", 0.3023, 0.0525, 0.8043], ["O", 0.8999, 0.0198, 0.9673], ["Si", 0.1895, 0.29, 0.9336], ["N", 0.6471, 0.6564, 0.4714], ["Ti", 0.1928, 0.8599, 0.9023], ["Ti", 0.81, 0.3897, 0.8382], ["O", 0.4538, 0.2981, 0.8519], ["N", 0.6459, 0.9352, 0.5079], ["N", 0.817, 0.133, 0.7682], ["Ti", 0.3582, 0.3159, 0.591], ["Ti", 0.3004, 0.6654, 0.72], ["O", 0.8091, 0.4302, 0.8895], ["Si", 0.1106, 0.7319, 0.5807], ["Si", 0.7107, 0.7705, 0.6647], ["Si", 0.7298, 0.5969, 0.5107], ["O", 0.7715, 0.6955, 0.7861], ["O", 0.2946, 0.4252, 0.8004], ["O", 0.3847, 0.0259, 0.4715], ["O", 0.4946, 0.4209, 0.9143], ["Si", 0.3102, 0.9275, 0.8238], ["O", 0.4317, 0.9865, 0.7427], ["O", 0.0635, 0.4458, 0.6707], ["N", 0.0892, 0.1194, 0.8326], ["N", 0.6532, 0.1369, 0.4549], ["O", 0.312, 0.5938, 0.6648], ["O", 0.4543, 0.8089, 0.9579], ["O", 0.5187, 0.2008, 0.9152], ["Si", 0.5928, 0.0919, 0.928], ["O", 0.7609, 0.735, 0.7079], ["O", 0.7366, 0.9062, 0.6572], ["N", 0.14, 0.9489, 0.9437], ["O", 0.2058, 0.0122, 0.7351], ["O", 0.6118, 0.2562, 0.525], ["O", 0.8926, 0.3108, 0.7166], ["O", 0.391, 0.6808, 0.7606], ["O", 0.0951, 0.401, 0.8341], ["N", 0.7403, 0.7242, 0.5356], ["Ti", 0.3447, 0.626, 0.8991], ["N", 0.9221, 0.7984, 0.9417], ["Si", 0.8586, 0.0046, 0.7785], ["O", 0.8063, 0.8994, 0.7557], ["Si", 0.4727, 0.4769, 0.9578], ["O", 0.0816, 0.4452, 0.7597], ["Si", 0.916, 0.4235, 0.4936], ["O", 0.886, 0.3828, 0.4482], ["O", 0.8378, 0.9825, 0.8274], ["Ti", 0.8131, 0.7163, 0.9154], ["O", 0.6763, 0.7826, 0.922], ["O", 0.105, 0.6184, 0.9819], ["Ti", 0.2131, 0.4542, 0.6727], ["N", 0.0734, 0.1949, 0.6533], ["N", 0.4657, 0.9624, 0.6585], ["O", 0.6734, 0.3744, 0.8189], ["O", 0.1699, 0.6055, 0.8193], ["O", 0.1253, 0.6129, 0.452], ["O", 0.5768, 0.5578, 0.9754], ["N", 0.4174, 0.3778, 0.9869], ["Ti", 0.3737, 0.1254, 0.7582], ["Ti", 0.796, 0.9117, 0.5183], ["O", 0.4202, 0.8623, 0.808], ["O", 0.8653, 0.2421, 0.8582], ["O", 0.6512, 0.0601, 0.6092], ["O", 0.1225, 0.6668, 0.5391], ["Si", 0.3366, 0.9196, 0.4969], ["Si", 0.997, 0.1253, 0.6183], ["Ti", 0.1748, 0.3249, 0.5201], ["Ti", 0.1675, 0.5672, 0.5034], ["Ti", 0.1875, 0.1079, 0.4916], ["Si", 0.7658, 0.9882, 0.6202], ["O", 0.2795, 0.4979, 0.7246], ["O", 0.249, 0.2467, 0.5628], ["O", 0.8363, 0.6948, 0.8624], ["O", 0.1742, 0.6629, 0.6154], ["Ti", 0.1316, 0.5699, 0.9352], ["O", 0.0901, 0.2721, 0.9013], ["Ti", 0.1373, 0.0888, 0.7709], ["N", 0.2532, 0.2477, 0.4815], ["Ti", 0.7824, 0.1046, 0.8611], ["Ti", 0.2251, 0.3777, 0.7535], ["O", 0.6491, 0.1459, 0.8377]]}, "structure_after_r2scan": {"lattice_angstrom": [[11.81, 0.0, 0.0], [0.0, 11.81, 0.0], [0.0, 0.0, 34.257]], "sites_fractional": [["In", 0.9781, 0.9638, 0.4299], ["In", 0.2287, 0.2231, 0.4216], ["In", 0.0144, 0.5024, 0.4256], ["In", 0.2598, 0.7455, 0.4373], ["In", 0.5183, 0.0247, 0.4278], ["In", 0.7561, 0.2546, 0.4245], ["In", 0.5339, 0.5388, 0.4384], ["In", 0.765, 0.7659, 0.4387], ["P", 0.1281, 0.3724, 0.3834], ["P", 0.3765, 0.1212, 0.3839], ["P", 0.1259, 0.8603, 0.3887], ["P", 0.3855, 0.627, 0.3923], ["P", 0.6219, 0.3889, 0.3901], ["P", 0.882, 0.1192, 0.3872], ["P", 0.6286, 0.8732, 0.3907], ["P", 0.8738, 0.6298, 0.3902], ["In", 0.997, 0.2458, 0.3432], ["In", 0.2421, 0.9908, 0.3454], ["In", 0.9984, 0.7471, 0.345], ["In", 0.2596, 0.5064, 0.3455], ["In", 0.5033, 0.2577, 0.3454], ["In", 0.7489, 0.9992, 0.3456], ["In", 0.5028, 0.7528, 0.3462], ["In", 0.7522, 0.5042, 0.346], ["P", 0.125, 0.125, 0.3016], ["P", 0.375, 0.375, 0.3016], ["P", 0.125, 0.625, 0.3016], ["P", 0.375, 0.875, 0.3016], ["P", 0.625, 0.125, 0.3016], ["P", 0.875, 0.375, 0.3016], ["P", 0.625, 0.625, 0.3016], ["P", 0.875, 0.875, 0.3016], ["In", 0.0, 0.0, 0.2586], ["In", 0.25, 0.25, 0.2586], ["In", 0.0, 0.5, 0.2586], ["In", 0.25, 0.75, 0.2586], ["In", 0.5, 0.0, 0.2586], ["In", 0.75, 0.25, 0.2586], ["In", 0.5, 0.5, 0.2586], ["In", 0.75, 0.75, 0.2586], ["P", 0.125, 0.375, 0.2155], ["P", 0.375, 0.125, 0.2155], ["P", 0.125, 0.875, 0.2155], ["P", 0.375, 0.625, 0.2155], ["P", 0.625, 0.375, 0.2155], ["P", 0.875, 0.125, 0.2155], ["P", 0.625, 0.875, 0.2155], ["P", 0.875, 0.625, 0.2155], ["In", 0.0, 0.25, 0.1724], ["In", 0.25, 0.0, 0.1724], ["In", 0.0, 0.75, 0.1724], ["In", 0.25, 0.5, 0.1724], ["In", 0.5, 0.25, 0.1724], ["In", 0.75, 0.0, 0.1724], ["In", 0.5, 0.75, 0.1724], ["In", 0.75, 0.5, 0.1724], ["P", 0.125, 0.125, 0.1293], ["P", 0.375, 0.375, 0.1293], ["P", 0.125, 0.625, 0.1293], ["P", 0.375, 0.875, 0.1293], ["P", 0.625, 0.125, 0.1293], ["P", 0.875, 0.375, 0.1293], ["P", 0.625, 0.625, 0.1293], ["P", 0.875, 0.875, 0.1293], ["In", 0.0007, 0.9997, 0.0859], ["In", 0.2519, 0.2429, 0.0862], ["In", 0.9955, 0.5051, 0.0866], ["In", 0.2441, 0.7567, 0.0856], ["In", 0.5012, 0.9915, 0.0829], ["In", 0.7546, 0.2497, 0.0885], ["In", 0.5034, 0.4967, 0.0864], ["In", 0.7503, 0.7498, 0.0867], ["P", 0.1196, 0.3732, 0.0464], ["P", 0.3618, 0.1106, 0.0394], ["P", 0.1165, 0.8767, 0.0392], ["P", 0.3683, 0.6208, 0.0461], ["P", 0.6314, 0.3657, 0.045], ["P", 0.8825, 0.1373, 0.044], ["P", 0.6357, 0.8668, 0.0389], ["P", 0.869, 0.6247, 0.0409], ["In", 0.9956, 0.2684, 0.998], ["In", 0.2105, 0.0252, 0.992], ["In", 0.9925, 0.7471, 0.996], ["In", 0.2745, 0.4596, 0.0075], ["In", 0.5083, 0.2309, 0.0034], ["In", 0.7504, 0.0249, 0.001], ["In", 0.5109, 0.7172, 0.0037], ["In", 0.7381, 0.4994, 1.0], ["O", 0.2449, 0.0346, 0.6449], ["O", 0.183, 0.4149, 0.9493], ["O", 0.0369, 0.1837, 0.7438], ["Ti", 0.3294, 0.9795, 0.6901], ["O", 0.6606, 0.4751, 0.5256], ["Ti", 0.8939, 0.1992, 0.5369], ["O", 0.9352, 0.041, 0.8862], ["O", 0.4742, 0.4491, 0.4883], ["O", 0.5325, 0.982, 0.9088], ["Si", 0.2156, 0.4785, 0.832], ["Ti", 0.8167, 0.7465, 0.5847], ["O", 0.34, 0.5625, 0.5846], ["O", 0.1537, 0.2012, 0.9694], ["Si", 0.303, 0.6468, 0.6188], ["N", 0.0458, 0.444, 0.4916], ["Si", 0.0003, 0.4329, 0.7965], ["O", 0.8045, 0.5732, 0.9437], ["N", 0.7917, 0.0886, 0.5202], ["O", 0.93, 0.2135, 0.5876], ["O", 0.3484, 0.1422, 0.7002], ["O", 0.8438, 0.5531, 0.4966], ["O", 0.0604, 0.8695, 0.8741], ["O", 0.5701, 0.7522, 0.6678], ["O", 0.4924, 0.2049, 0.774], ["O", 0.9743, 0.7605, 0.5882], ["O", 0.2443, 0.215, 0.7665], ["N", 0.3945, 0.2026, 0.6201], ["O", 0.2724, 0.4951, 0.8742], ["O", 0.2588, 0.0066, 0.5238], ["Si", 0.4446, 0.2979, 0.899], ["Ti", 0.0035, 0.9791, 0.8405], ["O", 0.386, 0.7561, 0.6222], ["O", 0.9966, 0.9788, 0.782], ["O", 0.7238, 0.0855, 0.9094], ["O", 0.5981, 0.8008, 0.7546], ["Ti", 0.5658, 0.2507, 0.8176], ["Si", 0.4512, 0.8126, 0.6595], ["N", 0.873, 0.88, 0.4702], ["O", 0.9763, 0.7292, 0.8023], ["O", 0.1909, 0.8554, 0.8077], ["Ti", 0.0342, 0.2958, 0.6901], ["O", 0.8522, 0.3403, 0.5237], ["N", 0.8946, 0.5127, 0.814], ["Ti", 0.125, 0.7249, 0.7899], ["O", 0.1849, 0.8538, 0.5783], ["O", 0.8869, 0.3797, 0.9635], ["Ti", 0.2324, 0.9934, 0.5855], ["O", 0.4545, 0.7207, 0.8817], ["O", 0.3169, 0.2648, 0.9136], ["Ti", 0.252, 0.1998, 0.6576], ["N", 0.2128, 0.6959, 0.9088], ["N", 0.1991, 0.3067, 0.7], ["O", 0.1161, 0.0734, 0.4469], ["O", 0.1555, 0.7027, 0.7391], ["O", 0.2419, 0.4604, 0.5237], ["Ti", 0.5813, 0.7748, 0.5142], ["O", 0.3936, 0.0001, 0.5825], ["O", 0.8838, 0.0462, 0.6299], ["Ti", 0.4498, 0.8223, 0.7549], ["Si", 0.7327, 0.7763, 0.7508], ["O", 0.9295, 0.3113, 0.7951], ["Ti", 0.0321, 0.2389, 0.8529], ["Si", 0.555, 0.3855, 0.5217], ["O", 0.3004, 0.925, 0.8694], ["O", 0.3171, 0.8977, 0.4596], ["O", 0.5027, 0.6448, 0.536], ["Si", 0.9047, 0.2238, 0.7534], ["O", 0.3709, 0.571, 0.9483], ["N", 0.6093, 0.1024, 0.9774], ["O", 0.2579, 0.3632, 0.6312], ["O", 0.7864, 0.9063, 0.5801], ["Si", 0.8657, 0.6564, 0.8164], ["N", 0.3594, 0.8056, 0.6995], ["Ti", 0.9788, 0.9459, 0.9305], ["Si", 0.8795, 0.466, 0.9262], ["O", 0.9984, 0.5189, 0.9108], ["Ti", 0.6274, 0.105, 0.4996], ["Ti", 0.4864, 0.0639, 0.6171], ["O", 0.4384, 0.8464, 0.5218], ["O", 0.0422, 0.1912, 0.5162], ["O", 0.4619, 0.3964, 0.5575], ["Ti", 0.39, 0.5532, 0.5314], ["O", 0.3065, 0.6356, 0.4926], ["O", 0.0888, 0.057, 0.5889], ["Ti", 0.5282, 0.8278, 0.9135], ["N", 0.7588, 0.6923, 0.627], ["O", 0.2973, 0.0462, 0.8014], ["O", 0.9032, 0.012, 0.968], ["Si", 0.1935, 0.2842, 0.933], ["N", 0.6413, 0.6571, 0.4702], ["Ti", 0.1934, 0.8566, 0.9007], ["Ti", 0.8076, 0.3825, 0.8376], ["O", 0.4567, 0.2916, 0.8519], ["N", 0.6442, 0.9224, 0.5015], ["N", 0.8148, 0.128, 0.767], ["Ti", 0.3476, 0.32, 0.5889], ["Ti", 0.2933, 0.6624, 0.7187], ["O", 0.8057, 0.4259, 0.8885], ["Si", 0.1038, 0.7406, 0.5792], ["Si", 0.7086, 0.7673, 0.664], ["Si", 0.7164, 0.5939, 0.5095], ["O", 0.7669, 0.6875, 0.7853], ["O", 0.2909, 0.4173, 0.7999], ["O", 0.4585, 0.0492, 0.4876], ["O", 0.4943, 0.4219, 0.913], ["Si", 0.3068, 0.9225, 0.8219], ["O", 0.4248, 0.98, 0.7405], ["O", 0.0584, 0.4418, 0.6689], ["N", 0.0862, 0.1141, 0.8313], ["N", 0.6489, 0.1332, 0.4494], ["O", 0.3008, 0.5909, 0.6629], ["O", 0.4542, 0.8093, 0.9572], ["O", 0.5283, 0.2044, 0.9165], ["Si", 0.5957, 0.0904, 0.9289], ["O", 0.7576, 0.7318, 0.7073], ["O", 0.7343, 0.903, 0.6567], ["N", 0.1412, 0.9433, 0.9428], ["O", 0.1985, 0.005, 0.7319], ["O", 0.5933, 0.2565, 0.5177], ["O", 0.891, 0.3053, 0.716], ["O", 0.3832, 0.677, 0.7596], ["O", 0.0926, 0.3971, 0.8332], ["N", 0.7254, 0.7154, 0.5373], ["Ti", 0.3473, 0.6243, 0.8978], ["N", 0.9225, 0.7922, 0.9396], ["Si", 0.8553, 0.0001, 0.7782], ["O", 0.8004, 0.8933, 0.757], ["Si", 0.4727, 0.4768, 0.9568], ["O", 0.0786, 0.4386, 0.7587], ["Si", 0.9013, 0.4272, 0.4918], ["O", 0.8698, 0.3792, 0.448], ["O", 0.8369, 0.9801, 0.8273], ["Ti", 0.8104, 0.7124, 0.9143], ["O", 0.6752, 0.7824, 0.9218], ["O", 0.1047, 0.6138, 0.9788], ["Ti", 0.2074, 0.4504, 0.672], ["N", 0.0706, 0.1916, 0.6517], ["N", 0.4584, 0.957, 0.6569], ["O", 0.6713, 0.3693, 0.8173], ["O", 0.1678, 0.6002, 0.8173], ["O", 0.1218, 0.6329, 0.4501], ["O", 0.5774, 0.5576, 0.9739], ["N", 0.4186, 0.3769, 0.9858], ["Ti", 0.3735, 0.1219, 0.7566], ["Ti", 0.7909, 0.9269, 0.5165], ["O", 0.417, 0.8577, 0.8062], ["O", 0.868, 0.2373, 0.8582], ["O", 0.6474, 0.0599, 0.6108], ["O", 0.1097, 0.6769, 0.5372], ["Si", 0.3711, 0.9458, 0.5001], ["Si", 0.9937, 0.123, 0.6161], ["Ti", 0.1592, 0.3323, 0.5174], ["Ti", 0.1537, 0.5798, 0.5001], ["Ti", 0.1608, 0.1086, 0.4948], ["Si", 0.7619, 0.985, 0.6197], ["O", 0.2759, 0.4942, 0.7236], ["O", 0.2295, 0.2631, 0.5612], ["O", 0.8325, 0.6898, 0.8613], ["O", 0.168, 0.67, 0.6131], ["Ti", 0.1331, 0.5631, 0.9327], ["O", 0.097, 0.265, 0.8997], ["Ti", 0.1363, 0.082, 0.7692], ["N", 0.2363, 0.2411, 0.4821], ["Ti", 0.7847, 0.1005, 0.8621], ["Ti", 0.2229, 0.3734, 0.7523], ["O", 0.6506, 0.1403, 0.8385]]}, "definitions": "The barrier for holes is the channel's valence edge less the insulator's, and that for electrons is the insulator's conduction edge less the channel's. By our own rule, the glass's valence edge passes over one filled level for every 20 anions, which in oxides usually puts it 0.2 to 0.7 eV under the highest, and with nitrogen can put it further. Its conduction edge passes over up to as many empty levels that are spread over fewer than ten atoms.", "run_times": ["r²SCAN and HSE06 on the channel's crystal in our DFT code (8 atoms): 28 s on 16 vCPUs (AMD EPYC).", "melt, quench and vibrations of the glass with PET-MAD, 6 runs (113 atoms): 1,363 to 2,914 s each on 4 vCPUs (AMD EPYC, Intel Xeon).", "r²SCAN relaxation of the glass in our DFT code, 6 runs (113 atoms): 298 to 844 s each on 16 vCPUs (Intel Xeon).", "levels of the glass in our DFT code, once with HSE06 and twice with dielectric-dependent PBE0, 6 runs (113 atoms): 553 to 2,884 s each on 16 vCPUs (AMD EPYC, Intel Xeon).", "melt and quench of the insulator on the channel with PET-MAD, 10 runs (254 atoms): 646 to 1,513 s each on 16 vCPUs (AMD EPYC, Intel Xeon).", "r²SCAN relaxation of the stack in our DFT code, 10 runs (254 atoms): 183 to 639 s each on 16 vCPUs (AMD EPYC, Intel Xeon)."]}